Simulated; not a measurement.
{"formula": "AgCd2AlS4", "space_group": "I-42m", "property": "point defect", "of": {"defect": "Sr on Ag's site"}, "method": {"name": "r²SCAN supercell at one k-point, searched from several starting structures in PBEsol, corrected for its size, and set against HSE06's band edges", "program": "VASP 6.6.1, with our DFT code for the band edges and the permittivity, and pydefect 0.10.1 for the correction"}, "notes": ["Charges from +1 to −1 were calculated, in a supercell of 48 atoms whose images lie 10.7 Å apart. There, at one mean-value k-point, away from Γ, VASP relaxed eleven defect structures with PBEsol, and then, with r²SCAN, the best at each charge that the defect held. A relaxation stops, often at its first step in the second functional, once it is predicted to gain under 4 meV more in the first or 8 meV in the second, and that gain is counted. One that runs out of steps may have up to 50 meV left. The size correction (after Kumagai and Oba) uses a static permittivity of 8.3 to 8.6 by axis.", "Only the nearest neighbours are listed, so longer bonds may be left out.", "The remaining notes are on the crystal's structure and ground state.", "r²SCAN puts Cu's and Ag's filled d levels too high, so such a compound's gap is typically 0.6 to 1.1 eV too narrow, and can close."], "caution": "Some of these results are doubtful; see the notes after them.", "structure": {"cell": {"a": 5.818, "c": 10.997}, "sites": [["Ag", "2a", 0, 0, 0], ["Cd", "4d", 0, 0.5, 0.25], ["Al", "2b", 0, 0, 0.5], ["S", "8i", 0.2271, 0.2271, 0.3843]], "relaxed_in": "r²SCAN", "starting_structure": "a calculated one, made by putting other elements into a structure from the Materials Project or the Crystallography Open Database and relaxing it with the learned potential PET-OMat"}, "values": {"stable_charges": null, "transition_levels": null, "formation_energy_with_fermi_level_at_valence_band_top_eV": null, "formation_energy_with_fermi_level_in_mid_gap_eV": null}, "ground_state": {"method": "r²SCAN", "program": "our DFT code", "energy_above_hull_meV_per_atom": 0, "magnetic_order": "none"}, "notes_on_the_results": {"notes": ["The band edges are HSE06's, by our DFT code, 2.5 eV apart. Aligned by the mean electrostatic potential, HSE06's valence-band top lies 0.52 eV below r²SCAN's, and its conduction-band bottom 0.17 eV above r²SCAN's, whose gap is 1.79 eV with the supercell's settings. Unless it is said below, a deep level stays put while those edges move, so its depth changes by that edge's shift.", "The defect's levels aren't settled, since at a charge of −1 the whole cell rearranged. Started from the same rearrangement, the perfect supercell gains nothing that matters in PBEsol, so the rearrangement is the defect's own, and reaches too far for this cell.", "The study goes on without counting those runs of the defect, so none of the numbers below is settled. That leaves no calculated state at a charge of −1, though one there may be stable. It may lie far lower, so any formation energy below may be far too high, and any charge beyond those that were calculated is a guess. As the Fermi level rises through the gap, the defect's charge goes from +1 to 0. (+1/0) is shallow: no deeper state of its electron was found, and a hydrogen-like model with a calculated band mass of 0.21 free-electron masses binds it by roughly 0.04 eV.", "At a charge of +1, it has 4 S at 2.81 Å, where Ag had 4 S at 2.58 Å.", "Formation energy, not settled: 1.12 eV with the Fermi level in mid-gap (−0.12 eV at the valence-band top and 2.31 eV at the conduction-band bottom), under the conditions of growth that favour the defect most, with chemical potentials, counted from the elements at 0 K, of −4.61 eV for Sr and 0.00 eV for Ag, in equilibrium with elemental Ag, solid AgAlS₂ from the Materials Project and solid SrAl₂S₄ from the Materials Project. Where the energy is below zero, the defect would form until it had moved the Fermi level.", "At a charge of −1 the extra electrons spread widely from each of the search's usual starting structures that settled in PBEsol, whose conduction band lies too low. So four distorted starting structures were relaxed again at a k-point where that band lies 0.79 eV higher. The lowest structure that kept those electrons localised was relaxed in r²SCAN at the usual k-point, but gave no such state there. A DX centre isn't ruled out.", "These further numbers aren't settled. A state at a charge of −1 isn't counted, since the whole cell rearranged. If it is counted, then by r²SCAN's own states, at +1 and −1, the uncounted state at a charge of −1 misses being stable by 0.93 eV."], "on_the_method": {"known_error": "Twenty donors' levels were 0.15 eV from measured ones on average, but the seven deeper than 0.1 eV were 0.4 off and the worst 1.4; formation energies were 0.5 eV off for Schottky and Frenkel pairs, nearly all in halides, and a like calculation of neutral oxygen vacancies was 0.8 eV off."}}, "run_times": {"this_property": ["Our DFT code, r²SCAN single point (8 atoms, 75 k-points): 7 s on 4 vCPUs (AMD EPYC).", "Our DFT code, HSE06 single point with band energies (8 atoms, 75 k-points, bands at 2 k-points): 58 s on 16 vCPUs (AMD EPYC).", "Our DFT code, r²SCAN single point with band energies (8 atoms, 5×5×5 k-mesh, bands at 4 k-points): 8 s on 4 vCPUs (AMD EPYC).", "Our DFT code, r²SCAN DFPT Γ-point phonons, permittivity and Born charges with their ground state (8 atoms, 75 k-points, further k-points of its own for the field's response): 75 s on 4 vCPUs (Intel Xeon 6975P-C).", "pydefect, finite-size charge corrections, 11 runs: 2 s each on 4 vCPUs (AMD EPYC), summing to 22 s.", "Its runs, timed or not, include those on the perfect crystal, and any on an element, but not those behind its hull of competing phases."]}}